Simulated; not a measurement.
{"formula": "Ca2InTaO6", "space_group": "C2/m", "property": "effective masses", "method": {"name": "r²SCAN without spin–orbit coupling or phonons, as the bare bands' conductivity masses, averaged over each edge's carriers at 300 K", "program": "The DFT code and BoltzTraP2 26.3.1", "known_error": "In our tests against HSE06 with spin–orbit coupling, r²SCAN's mean masses were 8% off for the electrons of 12 semiconductors and 13% off for the holes of nine, which were mostly too light."}, "notes": ["A carrier's mass is the harmonic mean over directions.", "The distance to the next band is the least at one k-point, among the states within 0.1 eV of the edge.", "Coordinates of k are in the reciprocal axes of the conventional cell.", "The remaining notes are on the crystal's structure and ground state.", "In a wide-gap oxide of Ti, V, Nb, Ta, Mo or W, the gap in r²SCAN is typically 0 to 15% below the measured edge of absorption, by our tests."], "caution": "The crystal's structure or ground state is in some doubt; see the notes after the results.", "structure": {"cell": {"a": 9.694, "b": 5.67, "c": 5.616, "beta": 124.88}, "sites": [["Ca", "4i", 0.2491, 0, 0.7252], ["In", "2a", 0, 0, 0], ["Ta", "2d", 0, 0.5, 0.5], ["O", "4i", 0.2637, 0, 0.1507], ["O", "8j", 0.0631, 0.2573, 0.3244]], "relaxed_in": "r²SCAN", "starting_structure": "a calculated one from the Alexandria database"}, "values": {"electron_mass_mₑ": 0.66, "electron_masses_by_direction_mₑ": {"at 22° from the normal to the ab plane": 0.59, "along b": 0.65, "at 2° from [10−1]": 0.75}, "electron_density_of_states_mass_mₑ": 0.64, "effective_density_of_conduction_states_at_300_K_per_cm3": 1.3e+19, "conduction_bottom_at": "zone-boundary point k = (1, 0, 0)", "distance_to_the_next_conduction_band_eV": 0.76, "hole_mass_mₑ": 2.7, "hole_masses_by_direction_mₑ": {"at 9° from the normal to the ab plane": 1.8, "along b": 2.1, "at 9° from a": 12}, "hole_density_of_states_mass_mₑ": 6.0, "effective_density_of_valence_states_at_300_K_per_cm3": 3.7e+20, "valence_top_at": "near k = (0.28, 0, −0.28)", "distance_to_the_next_valence_band_eV": 0.03}, "ground_state": {"method": "r²SCAN", "program": "dft", "energy_above_hull_meV_per_atom": 30, "magnetic_order": "none"}, "notes_on_the_results": {"notes": ["The remaining notes are on the crystal's structure and ground state.", "The crystal lies 30 meV per atom above another structure of this formula, one from the Materials Project in space group P2_1/c."]}, "run_times": {"this_property": ["r²SCAN single point with band energies, 2 runs (10 atoms, 4×4×4 k-mesh): 7 s (bands at 1 k-point) and 13 s (bands at 121 k-points) on 4 vCPUs (AMD EPYC).", "r²SCAN single point with band energies, 4 runs (10 atoms, 4×4×4 k-mesh): from 5 s (bands at 264 k-points) to 10 s (bands at 320 k-points) on 16 vCPUs, summing to 33 s.", "BoltzTraP2, band interpolation and Boltzmann transport (10 atoms, 6 bands, 644 irreducible k-points): 13 s on 4 vCPUs (AMD EPYC).", "Together these used 11 vCPU-minutes."]}}